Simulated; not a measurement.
{"step": "AlHF* → AlF* + H*", "face": "Rh(111)", "about": "Part of a network of reactions for the thermal atomic layer deposition of Rh on itself. The slab was cut from the crystal at rev-vdW-DF2's lattice (a = 3.811 Å), and is 6.6 Å thick, with its lowest 50% of atoms held. In rev-vdW-DF2's tests of this slab with Cl, CO and an adatom, a finer k-mesh than the energies' moved an energy of adsorption by up to 0.01 eV (0.6%), a wider cell (where the site was the same) by 0.04 eV (2.1%), and more held layers by 0.06 eV (3.0%), where the percentages are of those energies' mean size. The clean slab has no moment in rev-vdW-DF2, but r²SCAN+rVV10 has a magnetic state that is 3 meV an atom lower, which isn't used.", "method": "Plane-wave PAW DFT in our DFT code. rev-vdW-DF2 made the structures and vibrations, from starts that learned potentials proposed, and r²SCAN+rVV10, optB88-vdW and RPBE are single points on those structures. optB88-vdW is close kin to rev-vdW-DF2, so their agreement shows little, and RPBE has no dispersion, so it binds large fragments too weakly. A star marks what is adsorbed. Each fragment is alone in its cell on a clean face, where a film that grows is crowded and rough. Energies are electronic, with no zero-point energy unless they say so. The slab is Rh64, with its lowest 32 atoms held, in a cell of 1.01 nm² by 22.5 Å, with a dipole correction. Its k-mesh is 2×2 shifted for structures and 3×3 shifted for energies, which are extrapolated from a Gaussian smearing of 0.2 eV. Each energy had a search for lower electronic states. rev-vdW-DF2's also tested for a magnet, and the other methods have spin only where it found one. Wavenumbers are with the slab held still, so by the reduced mass the stretch of a bond to one of its atoms is too low, by up to about half where that atom is much the lighter. Reactants and products are each at their lowest found, and apart, from runs that aren't among those timed here. Atoms count as bonded within 1.22 times the sum of their covalent radii plus 0.1 Å, and hollows of different stacking aren't told apart.", "search": "The learned potential PET-MAD began 18 scans and 40 guesses with the bonds half made, and refined the lowest, which it also tried at 24 other places. Another learned potential climbed from 32 copies of the lowest tops. DFT tried 3 of the lowest paths, and a lower one may exist. Moves between sites and conformers are taken to be faster than the step. One calculator jumped between all these structures, which is the likely cause of any warning on its trajectory's energy.", "known_errors": ["Against 15 barriers of small molecules on Ru, Rh, Ir and NiAl, derived from measurements (three are those of functionals that match molecular beams, one of them RPBE), the mean absolute error was 0.41 eV (46% of the mean size) in rev-vdW-DF2, 0.50 (55%) in r²SCAN+rVV10, 0.35 (39%) in optB88-vdW and 0.16 (18%) in RPBE. On average rev-vdW-DF2 put the 7 from the gas 0.56 eV (77%) too low, the 5 splittings on the surface 0.29 eV (31%) too low and the 3 recombinations 0.28 eV (22%) too high. In rev-vdW-DF2, 29 differences between them of over 0.2 eV (0.87 on average) were 58% off, and 86% had the right sign. So rev-vdW-DF2 missed our pass mark (0.2 eV and 25%, with differences under 50% off and 85% right in sign). RPBE met it. Trends between faces are barely tested. No measured case had a halogen, a precursor or a large ligand, or was on Mo or a silicide.", "In all 26 whole reactions that were checked against tabulated enthalpies (of metal halides, carbonyls and RuO₄), all four methods put the way from the gaseous precursor to the film too far uphill, by a mean 1.6 to 1.9 eV a molecule (47% to 57% of the mean size). Their spread doesn't show this error, and how it's shared among the steps is unknown.", "A random 162 steps were searched again on PET-MAD alone, about three times as hard and from another seed. In rev-vdW-DF2 its top was over 0.1 eV lower (about 14% of a typical barrier) in 24, and that much higher in 11. Only 10 of the lower ones were converged saddles that lead to the products, and those were at most 0.5 eV lower.", "As a test of the program alone, VASP made r²SCAN+rVV10 single points on the same structures for 1099 steps of smaller fragments without spin. Its barriers differed from our DFT code's by a mean 0.004 eV (0.6% of their mean size), and by at most 0.03."], "outcome": "The top is a saddle that was converged on DFT's forces, with a negative curvature along its mode. DFT relaxations from its two sides gave the structures before and after it. Those could stop at 0.05 eV/Å, so either may be a shelf and no true minimum. The Al–H distance is already 2.10 Å in the minimum before this saddle, as such a bond is stretched in the reactant too.", "top_above_the_reactants_eV": {"rev-vdW-DF2": 0.02, "r²SCAN+rVV10": 0.03, "optB88-vdW": 0.03, "RPBE": 0.03, "range": "0.01 eV, of values near zero (0.01 eV without RPBE)"}, "reaction_energy_eV": {"rev-vdW-DF2": -0.08, "r²SCAN+rVV10": -0.04, "optB88-vdW": -0.06, "RPBE": -0.06, "range": "0.04 eV, of values near zero (0.04 eV without RPBE)", "signs": "agree"}, "rates": {"about": "By transition-state theory, at kT/h over the highest in free energy of the top and the two sides, with no tunnelling, diffusion or count of equivalent paths. Where two fragments meet, a constant is per site, and is to be multiplied by both coverages. The adsorbate's atoms vibrate harmonically on a rigid slab, with imaginary modes and those under 50 cm⁻¹ raised to that, which understates the entropy of what is loosely bound.", "°C": [200, 300, 400], "forward": {"rev-vdW-DF2_zero_point_change_to_the_top_eV": -0.03, "rev-vdW-DF2_prefactor_over_the_top_at_300_°C_per_s": "1.1e+13", "log10_rate_constant_per_s": {"rev-vdW-DF2": [13.0, 13.1, 13.1], "r²SCAN+rVV10": [13.0, 13.0, 13.1], "optB88-vdW": [13.0, 13.1, 13.1], "RPBE": [13.0, 13.1, 13.1], "range": [0.0, 0.1, 0.0], "range_without_RPBE": [0.0, 0.1, 0.0]}}, "backward": {"rev-vdW-DF2_zero_point_change_to_the_top_eV": -0.03, "rev-vdW-DF2_prefactor_over_the_top_at_300_°C_per_s": "1.7e+13", "log10_rate_constant_per_s": {"rev-vdW-DF2": [12.3, 12.5, 12.7], "r²SCAN+rVV10": [12.7, 12.8, 12.9], "optB88-vdW": [12.5, 12.7, 12.9], "RPBE": [12.5, 12.7, 12.9], "range": [0.4, 0.3, 0.2], "range_without_RPBE": [0.4, 0.3, 0.2]}}}, "in_rev-vdW-DF2": {"apart": {"AlHF*": "Al to 3 Rh; H to 1 Rh", "AlF*": "Al to 3 Rh", "H*": "H to 3 Rh"}, "along_the_path": {"before": {"eV_against_the_top_on_the_structures_mesh": -0.01, "parting_Al1–H3_Å": 2.1, "bonded": "Al to 3 Rh; H to 1 Rh"}, "top": {"eV_against_the_top_on_the_structures_mesh": 0.0, "parting_Al1–H3_Å": 2.4, "bonded": "Al to 3 Rh; H to 1 Rh"}, "after": {"eV_against_the_top_on_the_structures_mesh": -0.15, "parting_Al1–H3_Å": 3.26, "bonded": "Al to 3 Rh; H to 3 Rh"}}, "at_the_top": {"bonds_to_the_slab_Å": {"Al1–Rh(s)": [2.42, 2.46, 2.48], "H3–Rh(s)": [1.6]}, "own_bonds_Å": {"Al1–F2": 1.66}, "bader_charge_e": 1.08, "bader_charges_e": {"Al1": 2.06, "F2": -0.87, "H3": -0.11}, "work_function_eV": {"clean": 5.43, "with_it": 5.84}, "d_band_centre_of_the_bonded_atoms_when_clean_eV": -1.77, "largest_move_of_a_slab_atom_Å": 0.13, "wavenumbers_cm-1": "312i 78 87 155 188 199 252 837 1861", "structure_Å": "Al1 0.00 0.00 1.91; F2 0.05 0.04 3.56; H3 -2.15 -0.99 1.52; Rh(s) -0.02 1.62 0.03; Rh(s) 1.38 -0.80 0.03; Rh(s) -1.42 -0.79 0.11"}}, "doubts": ["Some of these results are doubtful; see the notes after them."], "notes_on_the_results": {"doubts": ["AlHF* is 1.21 eV higher in rev-vdW-DF2 in the lowest pose found with no bond past the usual limit."]}, "run_times": ["a search for a fragment's poses with the learned potential PET-MAD (67 atoms): 133 s on 16 vCPUs (AMD EPYC).", "a search for a step's saddles with the learned potential PET-MAD (67 atoms): 795 s on 16 vCPUs (Intel Xeon).", "rev-vdW-DF2 search for a saddle and its ends in our DFT code, with the learned potential PET-MAD choosing the steps, 4 runs (67 atoms): 169 to 543 s each on 16 vCPUs (AMD EPYC, Intel Xeon).", "rev-vdW-DF2 relaxation of a slab in our DFT code (64 atoms): 27 s on 16 vCPUs (AMD EPYC).", "rev-vdW-DF2 single point on a slab in our DFT code, with a search for lower electronic states, 3 runs (64 to 67 atoms): 21 to 254 s each on 16 vCPUs (AMD EPYC).", "r²SCAN+rVV10 single point on a slab in our DFT code, with a search for lower electronic states, 2 runs (64 to 67 atoms): 103 to 120 s each on 16 vCPUs (AMD EPYC).", "optB88-vdW single point on a slab in our DFT code, with a search for lower electronic states, 2 runs (64 to 67 atoms): 43 to 117 s each on 16 vCPUs (AMD EPYC, Intel Xeon).", "RPBE single point on a slab in our DFT code, with a search for lower electronic states, 2 runs (64 to 67 atoms): 26 to 130 s each on 16 vCPUs (AMD EPYC, Intel Xeon).", "searches for saddles and their ends with a learned potential, and not DFT (67 atoms): 13 s on one shared H100.", "rev-vdW-DF2 force constants of an adsorbate by finite differences in our DFT code (67 atoms): 223 s on 16 vCPUs (AMD EPYC)."]}